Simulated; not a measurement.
{"formula": "WB", "space_group": "Cmcm", "property": "phonon spectrum", "method": {"name": "harmonic phonons by finite displacements in r²SCAN", "program": "The DFT code for the forces and phonopy 4.13 for the interpolation, with our own scripts for the force constants and sums", "known_error": "In our tests on crystals that r²SCAN makes metals without moments, the entropy at 298 K was typically 2% from the measured one and at worst 13% too low (13 crystals), the highest optical frequency at Γ, without any longitudinal shift, typically 4% and at worst 14% (14), and the zone's boundary wasn't tested."}, "notes": ["The force constants are from frozen waves at 21 distinct wavevectors, on a superlattice that is at least 12 Å across.", "The electrons are smeared by 0.15 eV, which weakens any anomaly that comes from the Fermi surface.", "The sums over the modes are given whether or not the crystal survives to each temperature, and leave out anharmonicity, thermal expansion and the electrons' part.", "The k-points can move a metal's low modes far: in our tests a denser mesh raised one by half in one metal, and made a large imaginary one real in another.", "An instability that the Fermi surface causes between the calculated wavevectors could be missed, as could a weak one to a uniform strain.", "The Debye temperature is that of a Debye spectrum with the same mean frequency, and can lie far from the usual one, which rests on the sound waves.", "The dispersion's lines are in the reciprocal axes of the conventional cell, and run from Γ up to the wave that doubles the primitive cell. A point with * is interpolated, which is least sure for the lowest branches, and can make a real mode imaginary.", "Wavevectors q are in the reciprocal axes of the conventional cell. After ≡ comes the shortest equivalent one.", "The values leave out spin–orbit coupling.", "The remaining notes are on the crystal's structure and ground state.", "A real form can lie above another if it is made at high pressure or temperature. DFT can also misrank two forms, as r²SCAN puts rutile above anatase, and hcp Co above bcc."], "structure": {"cell": {"a": 3.161, "b": 8.456, "c": 3.096}, "sites": [["W", "4c", 0, 0.1446, 0.25], ["B", "4c", 0, 0.4387, 0.25]], "relaxed_in": "r²SCAN", "starting_structure": "a calculated one from the Materials Project"}, "values": {"has_imaginary_modes": false, "highest_frequency_cm-1": 717, "optical_frequencies_at_gamma_cm-1": [158, 168, 206, 493, 494, 563, 590, 592, 670], "frequencies_at_zone_boundary_cm-1": {"q = (1, 0, 1/2) ≡ (0, 1, 1/2)": [105, 105, 129, 129, 192, 192, 493, 493, 588, 588, 696, 696], "q = (1/2, 1/2, 0)": [109, 134, 141, 156, 173, 194, 458, 478, 546, 649, 662, 676], "q = (1, 0, 0) ≡ (0, 1, 0)": [120, 130, 133, 134, 167, 180, 481, 499, 577, 585, 590, 681], "q = (1/2, 1/2, 1/2)": [130, 130, 158, 158, 185, 185, 481, 481, 625, 625, 660, 660], "q = (0, 0, 1/2)": [139, 139, 152, 152, 157, 157, 481, 481, 580, 580, 691, 691]}, "dispersion_cm-1": {"(ζ, 0, 0)": {"ζ = 0": [0, 0, 0, 158, 168, 206, 493, 494, 563, 590, 592, 670], "ζ = 1/4*": [96, 99, 135, 170, 172, 205, 473, 488, 559, 606, 612, 661], "ζ = 1/2": [118, 135, 150, 153, 156, 202, 460, 479, 547, 656, 662, 675], "ζ = 3/4*": [124, 136, 136, 137, 162, 195, 474, 476, 552, 632, 638, 674], "ζ = 1": [120, 130, 133, 134, 167, 180, 481, 499, 577, 585, 590, 681]}, "(0, ζ, 0)": {"ζ = 0": [0, 0, 0, 158, 168, 206, 493, 494, 563, 590, 592, 670], "ζ = 1/4*": [37, 39, 57, 160, 164, 204, 491, 492, 566, 588, 591, 671], "ζ = 1/2": [72, 75, 109, 156, 161, 198, 486, 492, 572, 588, 589, 674], "ζ = 3/4*": [102, 105, 145, 149, 152, 188, 482, 496, 575, 586, 590, 679], "ζ = 1": [120, 130, 133, 134, 167, 180, 481, 499, 577, 585, 590, 681]}, "(0, 0, ζ)": {"ζ = 0": [0, 0, 0, 158, 168, 206, 493, 494, 563, 590, 592, 670], "ζ = 1/8*": [51, 54, 79, 157, 165, 203, 483, 514, 561, 580, 587, 684], "ζ = 1/4": [95, 101, 130, 155, 157, 193, 469, 525, 563, 583, 592, 706], "ζ = 3/8*": [128, 134, 144, 145, 157, 177, 470, 500, 571, 582, 647, 711], "ζ = 1/2": [139, 139, 152, 152, 157, 157, 481, 481, 580, 580, 691, 691]}}, "density_of_states": {"bin_width_cm-1": 40, "percent_of_modes": [0, 1, 6, 23, 19, 1, 0, 0, 0, 0, 0, 7, 9, 2, 10, 10, 6, 6]}, "mean_frequency_cm-1": 365, "mean_frequency_by_element_cm-1": {"W": 156, "B": 574}, "debye_temperature_of_the_mean_frequency_K": 700, "widest_gap_cm-1": 252, "branch_groups": [{"branches": 6, "range_cm-1": [0, 206], "kinetic_energy_percent": {"W": 99}}, {"branches": 2, "range_cm-1": [458, 529], "kinetic_energy_percent": {"B": 98}}, {"branches": 4, "range_cm-1": [545, 717], "kinetic_energy_percent": {"B": 99}}], "zero_point_energy_meV_per_atom": 67.8, "vibrational_free_energy_meV_per_atom": {"50 K": 68, "100 K": 66, "200 K": 56, "298 K": 39, "600 K": -49, "1000 K": -222}, "vibrational_entropy_J_per_K_mol_atoms": {"50 K": 1.2, "100 K": 5.4, "200 K": 13.5, "298 K": 20.2, "600 K": 35.0, "1000 K": 47.1}, "isochoric_heat_capacity_J_per_K_mol_atoms": {"50 K": 3.4, "100 K": 8.8, "200 K": 14.9, "298 K": 18.7, "600 K": 23.0, "1000 K": 24.2}, "isochoric_specific_heat_at_298_K_J_per_g_K": 0.192, "mean_on_site_force_constant_N_per_m": {"W": 295, "B": 215}, "rms_displacement_along_one_axis_at_298_K_Å": {"W": 0.046, "B": 0.062}, "rms_displacement_along_one_axis_at_0_K_Å": {"W": 0.025, "B": 0.054}, "rms_displacement_by_axis_at_298_K_Å": {"W": {"a": 0.047, "b": 0.044, "c": 0.048}, "B": {"a": 0.06, "b": 0.068, "c": 0.059}}}, "measured": ["Measured on WB (I41/amd): Debye temperature 391 K (calorimetric, low-temperature specific heat).", "Measured on WB (I41/amd): heat capacity 33.52 J/(mol K), or 16.76 J/(K·mol of atoms) (298.16 K).", "Measured on WB (I41/amd): heat capacity 33.52 J/(mol K) (298.16 K).", "Measured on WB (tetragonal, I41/amd): standard entropy 33.1 J/(mol K) (298 K)."], "ground_state": {"method": "r²SCAN", "program": "dft", "energy_above_hull_meV_per_atom": 15, "magnetic_order": "none"}, "notes_on_the_results": {"notes": ["The zone's boundary is listed only where a wave doubles the cell. The softest mode there has 99% of its kinetic energy on W. W moves furthest.", "The remaining notes are on the crystal's structure and ground state.", "The crystal lies 15 meV per atom above another structure of this formula, a measured one (COD 9008954) in space group I4_1/amd."]}, "run_times": {"this_property": ["r²SCAN single point (4 atoms, 4,096 k-points): 15 s on 4 vCPUs (AMD EPYC).", "r²SCAN single point, 17 runs: from 11 s (4 atoms, 4,096 k-points) to 1.8 min (16 atoms, 1,024 k-points) on 16 vCPUs (AMD EPYC), summing to 8.4 min.", "r²SCAN single point, 53 runs: from 23 s (8 atoms, 2,048 k-points) to 74 s (16 atoms, 1,024 k-points) on 16 vCPUs (AMD EPYC), summing to 45 min.", "phonopy, phonon spectrum and thermal properties from given force constants (4 atoms): 2 s on 4 vCPUs (AMD EPYC).", "phonopy, phonon density of states from given force constants (4 atoms): 2 s on 4 vCPUs (AMD EPYC).", "phonopy, phonon dispersion from given force constants (4 atoms): 2 s on 4 vCPUs (AMD EPYC).", "Together these used 14 vCPU-hours."]}}